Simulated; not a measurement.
{"formula": "YNi4In", "space_group": "F-43m", "property": "electron–phonon coupling and superconductivity", "method": {"name": "Harmonic phonons and their coupling to the electrons by linear response in r²SCAN, without spin–orbit coupling, and then the isotropic Eliashberg equations, with an assumed μ* of 0.13, the conventional value (arXiv:cond-mat/9604124), which we take at the phonons' root mean square energy", "program": "dft", "known_error": "In our tests on 39 superconductors it gave 0.3 to 5.5 times the measured transition temperature, and typically 1.3 times, on 20 its λ was typically 1.5 times the value inferred from experiment, and a few metals that hardly superconduct, or don't, got transitions of up to 12 K."}, "notes": ["The mesh of phonons stands for a supercell 12 Å wide. The electrons' smearing of 0.4 eV, with which the phonons were calculated, can hide a weak charge-density wave. For the sums over the Fermi surface, the phonons and their coupling were interpolated onto a much denser mesh.", "A transition temperature of zero means that none was found down to 0.1 K."], "values": {"electron_phonon_coupling_lambda": 0.21, "lambda_by_the_element_that_moves": {"Y": 0.03, "Ni": 0.15, "In": 0.04}, "three_lowest_branches_share_of_lambda_percent": 21, "most_strongly_coupled_share_of_the_zone_that_gives_half_of_lambda_percent": 42, "superconducting_temperature_K": 0.0, "superconducting_temperature_at_other_mu_star_K": {"0.10": 0, "0.16": 0}, "superconducting_temperature_anisotropic_K": 0.0, "sommerfeld_coefficient_with_phonon_enhancement_mJ_per_K2_per_mol_of_formula_units": 12, "states_of_both_spins_at_fermi_level_per_eV_per_atom": 0.68, "plasma_energy_eV": 3.2, "root_mean_square_fermi_speed_1e6_m_per_s": 0.29, "coupling_weighted_logarithmic_mean_phonon_energy_meV": 17, "coupling_weighted_root_mean_square_phonon_energy_meV": 19, "lambda_times_mean_square_phonon_energy_meV2": 79, "phonon_energy_below_which_half_of_lambda_lies_meV": 16, "highest_phonon_energy_meV": 36}, "structure": {"cell": {"a": 6.989}, "sites": [["Y", "4a", 0, 0, 0], ["Ni", "16e", 0.6238, 0.6238, 0.6238], ["In", "4c", 0.25, 0.25, 0.25]], "relaxed_in": "r²SCAN", "starting_structure": "a calculated one from the Materials Cloud three-dimensional crystals database, as copied in the data set Massive Atomic Diversity"}, "ground_state": {"method": "r²SCAN", "program": "dft", "energy_above_hull_meV_per_atom": 0, "magnetic_order": "none"}, "notes_on_the_results": {"notes": ["With an eighth of the points on the mesh for the Fermi surface, λ comes out 5% lower. The full mesh's density of states is within 3% of the converged one. The phonons' own mesh wasn't refined. At q = (0.5, 0.5, 0.5) in the reciprocal axes of the cell that is given, where a distortion would double the primitive cell, the phonons are merely interpolated, so an instability there could be missed."]}, "run_times": {"this_property": ["r²SCAN single point, 2 runs (6 atoms): 5 s (5×5×5 k-mesh) and 11 s (1,024 k-points) on 4 vCPUs (Intel Xeon).", "r²SCAN relaxation (6 atoms, 432 k-points, 2 steps): 7 s on 4 vCPUs (Intel Xeon).", "r²SCAN DFPT electron–phonon coupling with its ground state, Boltzmann resistivity and Eliashberg equations (6 atoms, 432 k-points, 16-point q-mesh, 8,192-point fine k- and q-mesh): 9.4 min on 16 vCPUs (AMD EPYC).", "Together these used 2.5 vCPU-hours."]}}